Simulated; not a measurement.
{"formula": "Ca3YZn4", "space_group": "P4/mmm", "property": "relaxed structure and formation energy", "method": {"name": "r²SCAN", "program": "dft", "known_error": "On alloys and other crystals with few anions or none in our tests, it missed measured formation enthalpies by 0.05 eV per atom and volumes by 1.5% on average. Its competing phases and elements may have used any of our builds. Put on one zero, their energies agreed within 0.13 meV per atom in nine of ten, but about one magnetic run in fifty ended in another state."}, "notes": ["A learned potential took the relaxation's first steps, and DFT finished it. No distortion of lower symmetry was looked for, except any that an order of spins or orbitals brings, so the crystal may be unstable against one.", "The hull is built from a list of measured and predicted phases of these elements, in the same method. Most of those were relaxed by a learned potential and then loosely by DFT, which in a few left the potential's cell as it was.", "In our tests the cohesive energies of 22 transition metals missed by 0.4 eV per atom on average, and a compound carries its elements' errors in proportion.", "The states at the Fermi level are averaged over about 0.1 eV.", "A label such as Ca1 counts that element's sites, in the structure's order.", "The formation energy is relative to fcc Ca, hcp Y (ferromagnetic in r²SCAN, unlike the real metal; the moments lower that metal by about 40 meV per Y atom) and hcp Zn.", "Our list of phases has no other structure of this formula, so none was compared."], "values": {"formation_energy_eV_per_atom": -0.272, "energy_above_hull_meV_per_atom": 25, "cohesive_energy_eV_per_atom": 2.3, "band_gap_eV": 0.0, "states_at_fermi_level_per_eV_per_atom": 0.6, "unenhanced_sommerfeld_coefficient_mJ_per_K2_per_mol_of_atoms": 1.42, "density_g_per_cm3": 4.08, "volume_Å3_per_atom": 23.92, "magnetic_order": "none", "dimensions_of_bonding": 3, "is_polar": false, "nearest_neighbours_Å": {"Y–Zn": 3.06, "Ca–Zn": 3.14}, "neighbours": {"Ca1": "8 Zn at 3.14 Å and 6 Ca (4 at 3.63 and 2 at 3.67 Å)", "Ca2": "8 Zn (4 at 3.17 and 4 at 3.20 Å), 1 Y at 3.58 Å and 5 Ca (4 at 3.63 and 1 at 3.67 Å)", "Y": "8 Zn at 3.06 Å, 2 Ca at 3.58 Å and 4 Y at 3.63 Å", "Zn1": "8 Ca (4 at 3.14 and 4 at 3.17 Å)", "Zn2": "4 Y at 3.06 Å, 4 Ca at 3.20 Å and 1 Zn at 3.34 Å"}, "lowest_mixture_of_other_formulas": [{"formula": "Ca5Zn3", "space_group": "I4/mcm", "share_of_atoms": 0.5, "formation_energy_eV_per_atom": -0.191, "structure_is_from": "the Materials Project"}, {"formula": "YZn2", "space_group": "Imma", "share_of_atoms": 0.375, "formation_energy_eV_per_atom": -0.453, "structure_is_by_analogy": true}, {"formula": "CaZn", "space_group": "Pnma", "share_of_atoms": 0.125, "formation_energy_eV_per_atom": -0.252, "structure_is_by_analogy": true}], "energy_above_that_mixture_meV_per_atom": 25}, "structure": {"cell": {"a": 3.632, "c": 14.506}, "sites": [["Ca", "1a", 0, 0, 0], ["Ca", "2g", 0, 0, 0.2531], ["Y", "1b", 0, 0, 0.5], ["Zn", "2h", 0.5, 0.5, 0.1247], ["Zn", "2h", 0.5, 0.5, 0.3849]], "relaxed_in": "r²SCAN", "before_relaxation": {"source": "a calculated one from the Alexandria database", "space_group": "P4/mmm", "cell": {"a": 3.654, "c": 14.581}, "sites": [["Ca", "1a", 0, 0, 0], ["Ca", "2g", 0, 0, 0.2534], ["Y", "1b", 0, 0, 0.5], ["Zn", "2h", 0.5, 0.5, 0.1264], ["Zn", "2h", 0.5, 0.5, 0.385]]}}, "notes_on_the_results": {"notes": ["The relaxed crystal is itself among the listed phases, one from Alexandria.", "No lower state came from starting with parallel or opposed spins."]}, "run_times": {"relaxation_and_ground_state": ["The learned potential PET-MAD, first guess at the structure, which DFT may not use (8 atoms): 12 s on 4 vCPUs (Intel Xeon).", "r²SCAN single point, 11 runs: from 8 s (8 atoms, 196 k-points, light settings) to 28 s (16 atoms, 98 k-points, spin-polarised, light settings) on 4 vCPUs (AMD EPYC), summing to 2.8 min.", "r²SCAN single point (16 atoms, 128 k-points, spin-polarised, light settings): 12 s on 16 vCPUs (AMD EPYC).", "r²SCAN relaxation (8 atoms, 200 k-points, 5 steps): 17 s on 4 vCPUs (AMD EPYC).", "r²SCAN single point with band energies (8 atoms, 256 k-points, bands at 130 k-points): 8 s on 16 vCPUs (AMD EPYC).", "Together these used 19 vCPU-minutes."]}}